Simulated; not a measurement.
{"material": "amorphous Ge₂₅Se₇₀S₅", "nominal_atomic_percent": {"Ge": 25.0, "S": 5.0, "Se": 70.0}, "how_its_cells_were_made": "A learned potential (a NEP) cooled 6 melts of about 100 atoms (starting temperature 1200 K) at 0.7 K/ps, under 0.3 GPa, and another, PET-MAD, annealed them. VASP, in r²SCAN+rVV10 without spin, then relaxed each glass's atoms and volume at 0 K. The melts were cooled under a load, which was chosen to bring six trial glasses near their measured densities. So fast a quench leaves more disorder than a real glass has, and the composition may really crystallise or unmix.", "cell": "Number 6 of 6. One cell's values scatter about the glass's.", "atoms_in_the_cell": {"Ge": 25, "S": 5, "Se": 70}, "structure": {"method": "A learned potential's quench, last relaxed in r²SCAN+rVV10 by our DFT code.", "cubic_cell_side_angstrom": 14.627, "positions_angstrom": {"Ge": [[10.32, 10.82, 4.07], [14.2, 3.34, 4.53], [3.95, 5.34, 9.84], [10.47, 6.2, 11.56], [9.27, 0.55, 7.16], [11.62, 5.41, 3.12], [3.17, 6.67, 1.54], [12.4, 0.05, 8.86], [14.61, 9.38, 11.38], [3.6, 3.26, 2.59], [12.04, 13.22, 2.46], [1.18, 14.18, 9.6], [5.97, 1.64, 6.12], [11.74, 0.75, 14.48], [7.23, 6.87, 10.01], [9.78, 7.76, 5.02], [4.45, 10.08, 5.65], [4.83, 7.46, 7.3], [0.99, 8.76, 14.23], [3.9, 13.12, 11.77], [5.07, 13.47, 5.49], [8.54, 8.97, 12.63], [6.17, 11.88, 14.02], [11.95, 4.07, 14.32], [3.86, 1.9, 10.57]], "S": [[11.95, 3.55, 4.28], [3.15, 6.1, 7.88], [14.55, 2.32, 6.5], [5.61, 14.47, 7.41], [8.94, 9.16, 3.54]], "Se": [[10.78, 13.06, 9.57], [2.97, 13.7, 13.91], [1.92, 4.63, 1.58], [9.76, 3.34, 0.29], [9.64, 10.89, 13.4], [2.25, 8.26, 3.09], [11.46, 0.85, 2.21], [5.11, 13.84, 0.25], [2.46, 11.04, 4.74], [11.8, 7.02, 9.73], [6.88, 6.33, 7.73], [3.09, 7.7, 14.05], [5.38, 3.46, 9.62], [13.52, 2.29, 14.16], [1.28, 8.2, 9.79], [6.54, 10.02, 0.83], [5.41, 0.23, 11.18], [9.91, 12.19, 2.23], [12.12, 13.18, 13.67], [5.49, 4.82, 14.61], [5.29, 2.7, 0.97], [9.29, 5.51, 2.62], [10.43, 6.54, 7.96], [2.5, 1.37, 3.53], [5.51, 6.27, 1.85], [13.02, 10.7, 10.2], [8.87, 13.78, 5.29], [2.77, 13.02, 5.97], [14.28, 13.54, 7.91], [8.46, 5.08, 10.97], [4.9, 4.4, 4.3], [1.08, 10.78, 12.96], [0.48, 4.01, 7.87], [4.49, 9.7, 8.02], [13.1, 12.68, 4.49], [12.67, 10.36, 4.17], [9.67, 8.71, 7.17], [12.1, 4.58, 12.03], [14.01, 7.63, 12.9], [12.79, 5.79, 1.1], [14.06, 5.75, 6.71], [4.31, 3.3, 6.29], [6.22, 11.49, 4.97], [8.29, 8.97, 10.27], [2.53, 12.29, 10.02], [0.98, 9.66, 7.96], [8.81, 14.33, 9.34], [13.14, 1.44, 10.65], [13.55, 12.5, 0.78], [1.97, 4.74, 11.02], [5.04, 11.08, 12.1], [4.84, 7.85, 4.94], [0.28, 8.72, 1.87], [0.27, 1.77, 2.87], [11.48, 1.39, 7.14], [8.09, 2.55, 6.64], [5.07, 7.11, 10.97], [9.85, 11.81, 6.2], [2.84, 3.05, 12.39], [9.81, 1.57, 13.37], [14.57, 14.45, 11.57], [13.27, 9.74, 8.06], [8.24, 12.78, 13.26], [6.46, 8.49, 13.69], [12.07, 7.32, 4.48], [8.55, 5.74, 4.84], [0.6, 5.48, 4.65], [2.37, 1.43, 8.77], [10.25, 7.56, 13.47], [5.72, 0.57, 3.98]]}}, "density": {"method": "The volume that VASP's r²SCAN+rVV10 gave after the learned potential's quench.", "known_error": "It was about 4% under the measured density in 32 chalcogenide glasses and films.", "g_per_cm3": 3.98}, "thermal_conductivity": {"method": "Calculated by the harmonic theory of Allen and Feldman, in r²SCAN+rVV10 without spin, by our plane-wave PAW DFT code. That relaxed the cell's atoms again at its volume, to 0.003 eV/Å, and found its force constants by perturbation theory, at 300 eV and Γ. They were interpolated to 4×4×4 wavevectors, with the long-ranged forces of the Born charges. A mode's diffusivity sums its couplings to the others by the heat flux, and we gave that sum's delta function a Gaussian's standard deviation of 0.41 meV, which is four spacings of the lower half of the modes. The modes have Bose–Einstein statistics, and the structure is frozen at every temperature. Anharmonicity, the long free paths of sound waves, any electrons' heat and a film's interfaces are left out.", "known_error": "It usually reads low, and it failed its check on changes. For about 35 chalcogenide glasses and films at room temperature, it gave a median of about 0.75 of the measured value, and 0.6 to 1.15 for eight in ten. Most bulk selenides read about 0.7, as did Ge₂Sb₂Te₅, the best-measured film, while one laboratory's films and two Te-rich glasses mostly read high. It followed the changes among bulk Ge–Ga–Se glasses, but among like tellurides it did worse than assuming none. Other temperatures are unchecked, and many such glasses soften or crystallise below 600 K.", "at_300_k_w_per_m_k": 0.118, "along_x_y_and_z_at_300_k_w_per_m_k": [0.1, 0.149, 0.103], "by_temperature_w_per_m_k": {"100 K": 0.103, "150 K": 0.111, "200 K": 0.115, "250 K": 0.116, "300 K": 0.118, "400 K": 0.119, "500 K": 0.119, "600 K": 0.12}}, "dielectric_response": {"method": "Perturbation theory in r²SCAN+rVV10 by our DFT code, on one shifted k-point, with the ions' part from the harmonic modes at Γ. One soft mode can dominate that part in a cell.", "known_error": "These weren't checked against measurements, and defect levels in a quenched cell's gap can inflate them. In 99 chalcogenide cells the electronic constant was a median 6% above that of a method in VASP, and the static one 9%.", "electronic_dielectric_constant": 5.65, "static_dielectric_constant": 7.14, "mean_born_charges_e": {"Ge": 2.3, "S": -1.44, "Se": -0.72}}, "run_times": ["r²SCAN+rVV10 relaxation, perturbation theory with a field and Allen–Feldman sums in our DFT code (100 atoms): 1,079 s on 16 vCPUs (AMD EPYC)."]}